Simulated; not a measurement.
{"formula": "Na2BePH", "space_group": "P2_1/m", "property": "refractive index and optical absorption", "method": {"name": "r²SCAN by independent particles, moved to HSE06's gap, without excitons, local fields, phonons or spin–orbit coupling", "program": "dft", "known_error": "In our tests on 54 crystals with direct gaps over 1.2 eV, it missed the refractive index measured below the gap by 3% on average, while Abbe numbers were about a quarter too high, and absorption near the edge was often only half the measured."}, "notes": ["The onsets share the error of HSE06's gap. In our tests on 150 semiconductors to which it gave 1 to 4 eV, HSE06 missed the measured gap by 0.3 eV on average, and was up to about 1 eV too narrow in ionic ones.", "Coordinates of k are in the reciprocal axes of the conventional cell.", "The remaining notes are on the crystal's structure and ground state.", "The gap in r²SCAN is typically 20 to 30% too narrow, by our tests."], "structure": {"cell": {"a": 5.847, "b": 3.672, "c": 8.123, "beta": 109.74}, "sites": [["Na", "2e", 0.1817, 0.25, 0.4077], ["Na", "2e", 0.2246, 0.25, 0.9515], ["Be", "2e", 0.5483, 0.25, 0.7575], ["P", "2e", 0.6374, 0.25, 0.2861], ["H", "2e", 0.8142, 0.25, 0.8342]], "relaxed_in": "r²SCAN", "starting_structure": "a calculated one from the Alexandria database"}, "values": {"refractive_index_at_long_wavelengths": 2.32, "electronic_permittivity": 5.4, "refractive_index_at_589_nm": 2.65, "refractive_index_at_589_nm_by_polarisation": {"perpendicular to the bc plane": 2.32, "along c": 2.7, "along b": 2.91}, "birefringence_at_long_wavelengths": 0.312, "birefringence_at_589_nm": 0.584, "abbe_number": null, "onset_of_direct_absorption_at_1_per_μm_eV": 2.66, "onset_above_band_gap_eV": 0.15, "onset_of_direct_absorption_at_10_per_μm_eV": 2.69, "direct_absorption_at_589_nm_per_μm": 0, "efficiency_of_an_ideal_solar_cell_0.5_μm_thick_by_direct_absorption_percent": 8.9}, "ground_state": {"method": "r²SCAN", "program": "dft", "energy_above_hull_meV_per_atom": 32, "magnetic_order": "none"}, "notes_on_the_results": {"notes": ["Every transition is moved up by 0.31 eV, which makes the least direct gap 2.66 eV, as in HSE06. The band gap in HSE06 is 2.51 eV, and without phonons nothing is absorbed between the two.", "The transition across r²SCAN's least direct gap, at a point near k = (0, 0.49, 0.49), is allowed: its Kane energy 2|p|²/m is 4.12 eV, as a mean over polarisations. Several states lie at each end, and the Kane energy is summed over those at one end.", "Some polarisation reaches 1 per μm at 2.66 eV, and at 3.09 eV all of them do, a spread of 0.43 eV. The first polarisation lies along c and the last perpendicular to the bc plane, 89° apart.", "Up to 10 eV, the mean ε₂, smoothed by 0.1 eV, has peaks of 6.9 at 2.9 eV, 9.3 at 5.8 eV and 4.8 at 7.4 eV.", "The mean index rises by 0.5642 from 656 to 486 nm, for an Abbe number of 2.9, which doesn't count, since the crystal absorbs at or near those wavelengths.", "Sunlight (AM1.5G) offers 6.1 mA/cm² above the band gap of 2.51 eV, of which a film 500 nm thick on a mirror, with no reflection at its front, absorbs 4.4 by direct transitions. With only the radiative loss of a perfect absorber with that gap, a film's efficiency would be 8.9%."]}, "run_times": {"this_property": ["HSE06 single point with band energies (10 atoms, 60 k-points, bands at 8 k-points): 6 s on 16 vCPUs (AMD EPYC).", "r²SCAN single point with independent-particle optics (10 atoms, 96 k-points, 48-point k-mesh for the optics, 60 bands, k·p interpolation between the k-points): 45 s on 4 vCPUs (Intel Xeon).", "r²SCAN single point with independent-particle optics (10 atoms, 96 k-points, 1 k-point for the optics, 16 empty bands): 16 s on 4 vCPUs (Intel Xeon).", "Together these used 5.7 vCPU-minutes."]}}